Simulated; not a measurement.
{"formula": "Sr3Ag2Ga4", "space_group": "C2/m", "property": "electric field gradients and quadrupole couplings", "method": {"name": "r²SCAN", "program": "dft", "known_error": "In our tests on 74 crystals, 83 quadrupole couplings of various elements lay typically 10% from the measured ones, and within 25% four times in five, though small ones can be far off."}, "notes": ["The gradients are for atoms at rest. Vzz is the tensor's principal value of largest size. A coupling is the size of eQVzz/h, for the isotope's tabulated quadrupole moment Q (Stone, IAEA, INDC(NDS)-0833, 2021). A site's number counts its element's sites in the structure's order."], "caution": "Some of these results are doubtful; see the notes after them.", "values": {"sites": {"Sr1": {"Vzz_1e21_V_per_m2": 2.81, "asymmetry": 0.54, "isotope": "87Sr", "quadrupole_coupling_size_MHz": 20.7, "highest_NQR_line_MHz": 3.37}, "Sr2": {"Vzz_1e21_V_per_m2": 1.89, "asymmetry": 0.21, "isotope": "87Sr", "quadrupole_coupling_size_MHz": 13.9, "highest_NQR_line_MHz": 2.31}, "Ag": {"Vzz_1e21_V_per_m2": 15.9, "asymmetry": 0.13}, "Ga1": {"Vzz_1e21_V_per_m2": 8.15, "asymmetry": 0.46, "Vzz_axis": "at 83° to its shortest bond (to Ga)", "isotope": "69Ga", "quadrupole_coupling_size_MHz": 33.7, "highest_NQR_line_MHz": 17.4}, "Ga2": {"Vzz_1e21_V_per_m2": 8.57, "asymmetry": 0.05, "Vzz_axis": "at 85° to its shortest bond (to Ga)", "isotope": "69Ga", "quadrupole_coupling_size_MHz": 35.4, "highest_NQR_line_MHz": 17.7}}}, "structure": {"cell": {"a": 11.6, "b": 4.556, "c": 9.03, "beta": 106.73}, "sites": [["Sr", "2a", 0, 0, 0], ["Sr", "4i", 0.3251, 0, 0.3386], ["Ag", "4i", 0.3956, 0, 0.7264], ["Ga", "4i", 0.0386, 0, 0.3803], ["Ga", "4i", 0.2675, 0, 0.937]], "relaxed_in": "r²SCAN", "starting_structure": "a calculated one from the Alexandria database"}, "ground_state": {"method": "r²SCAN", "program": "dft", "energy_above_hull_meV_per_atom": 52, "magnetic_order": "none"}, "notes_on_the_results": {"notes": ["By Löwdin's projections, Ga1's p orbital along the axis of Vzz holds 0.71 electrons, and the two across it 0.85 each on average; Ga2's p orbital along the axis of Vzz holds 0.67 electrons, and the two across it 0.81 each on average. These counts move charge from anions to cations, so they compare only between sites with like neighbours, and to about 0.03 electron. In our tests an imbalance of under 0.2 electron followed the gradient poorly.", "At Sr1, Sr2 and Ag, a coarser mesh of k-points may change the gradient by up to a quarter, or by 0.04 × 10²¹ V/m² where it is small."]}, "run_times": {"this_property": ["r²SCAN single point with electric field gradients, 2 runs (9 atoms): 14 s (810 k-points) and 30 s (1,728 k-points) on 16 vCPUs (AMD EPYC).", "r²SCAN single point (9 atoms, 480 k-points): 16 s on 16 vCPUs (AMD EPYC).", "Together these used 16 vCPU-minutes."]}}